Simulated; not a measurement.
{"fragment": "Ni(PF3)4", "formula": "NiP4F12", "covered_by": "Al*, 20 in the cell, or 12.2 a nm²", "face": "NiAl(110)", "about": "Part of a network of reactions for the thermal atomic layer deposition of NiAl on itself. The slab was cut from the crystal at rev-vdW-DF2's lattice (a = 2.881 Å), and is 6.2 Å thick, with its lowest 50% of atoms held and Al and Ni outermost. In rev-vdW-DF2 it had the lowest surface energy of 8 endings of 5 low-index faces that aren't polar, each in its smallest cell, at chemical potentials midway between those of the film's equilibria with its two neighbouring solids. In rev-vdW-DF2's tests of this slab with Cl, CO and an adatom, a finer k-mesh than the energies' moved an energy of adsorption by up to 0.02 eV (1.2%), a wider cell (where the site was the same) by 0.01 eV (1.1%), and more held layers by 0.04 eV (2.9%), where the percentages are of those energies' mean size.", "method": "Plane-wave PAW DFT in our DFT code. rev-vdW-DF2 made the structures and vibrations, from starts that learned potentials proposed, and r²SCAN+rVV10, optB88-vdW and RPBE are single points on those structures. optB88-vdW is close kin to rev-vdW-DF2, so their agreement shows little. RPBE has no dispersion, so it binds large fragments too weakly, to the slab and to each other. A star marks what is adsorbed. Energies are electronic, with no zero-point energy unless they say so. PET-MAD ran with D3 dispersion. The slab is Al56Ni56, with its lowest 56 atoms held, in a cell of 1.64 nm² by 30 Å, with a dipole correction. Its k-mesh is 2×2 shifted for structures and 3×3 for energies, which are extrapolated from a Gaussian smearing of 0.2 eV. Each energy had a search for lower electronic states. rev-vdW-DF2's also tested for a magnet, and the other methods have spin only where it found one. In a bond or a structure the slab's atoms are marked (s) and the layer's (l), and z is from the slab's highest atom under the layer alone. Atoms count as bonded within 1.22 times the sum of their covalent radii plus 0.1 Å, and hollows of different stacking aren't told apart. Wavenumbers are with the slab held still, so by the reduced mass the stretch of a bond to one of its atoms is too low, by up to about half where that atom is much the lighter. The layer is held still too, so the stretch of a heavy atom's bond to one of its light atoms can be several times too low. The layer serves as the surface. Its atoms stay near their places in the lowest arrangement found in which all touch the slab, and none of the slab's moves by over about 1.8 Å. Each energy is taken against that layer alone. Whatever the equation names is added to the whole layer. Whether such a layer would form, or last at a process's temperature, isn't tested here.", "the_layer_alone_in_rev-vdW-DF2": {"copies_by_their_bonds": {"Al to 1 Al and 2 Ni": 10, "Al to 2 Al and 1 Ni": 6, "Al to 2 Al and 2 Ni": 4}, "contacts_of_bonding_length_between_copies": {"Al–Al": 47}}, "known_errors": ["Against 9 binding energies of H, O and small molecules on Ru, Rh and Ir, derived from measurements, the mean absolute error was 0.33 eV (29% of the mean size) in rev-vdW-DF2, 0.49 (43%) in r²SCAN+rVV10, 0.33 (29%) in optB88-vdW and 0.29 (25%) in RPBE. In rev-vdW-DF2, all of them were too strong. RPBE's error is mostly that of NH₃ and two alkanes, which it binds too weakly or not at all. In rev-vdW-DF2, 7 differences between them of over 0.2 eV (0.61 on average) were 25% off, and 100% had the right sign. So rev-vdW-DF2 missed our pass mark (0.2 eV and 25%, with differences under 50% off and 85% right in sign). Trends between faces are barely tested. No measured case had a halogen, a precursor or a large ligand, or was on Mo or a compound.", "In all 26 whole reactions that were checked against tabulated enthalpies (of metal halides, carbonyls and RuO₄), all four methods put the way from the gaseous precursor to the film too far uphill, by a mean 1.6 to 1.9 eV a molecule (47% to 57% of the mean size). Their spread doesn't show this error, and how it's shared among the steps is unknown.", "That check is of clean faces. Among spectators only two values were checked, water's binding among O on Ru and CO's barrier to burning among O on Rh (with 0.44 of a layer, against the measured 0.5), and the mean absolute error was 0.18 eV (20% of the mean size) in rev-vdW-DF2, 0.33 (37%) in r²SCAN+rVV10, 0.18 (21%) in optB88-vdW and 0.27 (30%) in RPBE. These are too few for a pass.", "A lower arrangement may exist. A fragment that is no step's reactant has seldom had such a start.", "Of 161 random states and tops on covered faces, a search twice as long from another seed found one lower by over 0.1 eV for 29 (18%), by 1.12 eV at most, and only a higher one for 25. It found one for 1 of the 2 that had none.", "In 14 random cases with no spin in the narrower cells, VASP's r²SCAN+rVV10 gave the saddles' heights over their two ends within 0.008 eV of this program's on average (1.0% of their mean size), and 0.04 eV at worst."], "search": "The learned potential PET-MAD relaxed 112 starts, and then 96 changes to the lowest. The starts brought the free molecule down onto the layer, so a lower form may lie behind a barrier. Another learned potential relaxed the lowest again, with more starts. DFT relaxed 4 of the proposed structures.", "reaction": "Ni(PF3)4(g) → Ni(PF3)4*", "its_energy_eV": {"covered": {"rev-vdW-DF2": -0.48, "r²SCAN+rVV10": -0.52, "optB88-vdW": -0.65, "RPBE": 0.2, "range": "0.85 eV, 184% of their mean size (0.17 eV without RPBE)", "signs": "differ, but only by RPBE's"}, "clean": {"rev-vdW-DF2": -0.45, "r²SCAN+rVV10": -0.52, "optB88-vdW": -0.63, "RPBE": 0.18}}, "rise_from_the_clean_face_eV": {"rev-vdW-DF2": -0.03, "r²SCAN+rVV10": 0.0, "optB88-vdW": -0.02, "RPBE": 0.02, "range": "0.05 eV, of values near zero (0.03 eV without RPBE)", "signs": "too near zero to tell"}, "in_rev-vdW-DF2": {"bonded": "no bond to the slab", "bonded_on_the_clean_face": "no bond to the slab", "bonds_to_the_slab_Å": "none, and the nearest contact is 3.37 Å", "own_bonds_Å": {"Ni1–P3": 2.1, "F2–P3": 1.58, "P3–F4": 1.58, "P3–F5": 1.58, "Ni1–P7": 2.1, "F6–P7": 1.58, "P7–F8": 1.58, "P7–F9": 1.58, "Ni1–P11": 2.09, "F10–P11": 1.58, "P11–F12": 1.58, "P11–F13": 1.58, "Ni1–P15": 2.1, "F14–P15": 1.58, "P15–F16": 1.58, "P15–F17": 1.58}, "bader_charge_e": -0.14, "bader_charges_e": {"Ni1": -0.01, "F2": -0.8, "P3": 2.36, "F4": -0.83, "F5": -0.8, "F6": -0.81, "P7": 2.37, "F8": -0.81, "F9": -0.79, "F10": -0.81, "P11": 2.36, "F12": -0.79, "F13": -0.81, "F14": -0.79, "P15": 2.38, "F16": -0.79, "F17": -0.79}, "work_function_eV": {"the_layer_alone": 4.48, "with_it": 4.46}, "wavenumbers_cm-1": "3i 10 14 16 19 21 24 32 33 34 46 49 53 56 60 152 153 154 188 200 202 204 205 206 311 313 316 334 337 340 352 356 358 360 362 479 481 485 497 786 796 805 813 816 817 826 832 839 841 846 895", "structure_Å": "Ni1 0.00 0.00 6.65; F2 0.50 -3.05 5.94; P3 -0.24 -1.73 5.49; F4 0.20 -1.75 3.97; F5 -1.69 -2.34 5.31; F6 -1.11 2.68 5.30; P7 -1.47 1.43 6.20; F8 -2.81 1.00 5.49; F9 -2.11 2.23 7.41; F10 2.12 2.15 5.59; P11 1.92 0.80 6.39; F12 2.75 1.18 7.68; F13 3.04 -0.06 5.66; F14 -1.56 -1.22 9.13; P15 -0.22 -0.55 8.66; F16 -0.11 0.56 9.77; F17 0.79 -1.59 9.28"}, "run_times": ["a search for a fragment's layers with the learned potential PET-MAD (146 atoms): 3,855 s on 16 vCPUs (AMD EPYC).", "anneals by molecular dynamics, and relaxations with a learned potential, and not DFT (132 atoms): 59 s on one shared H100.", "relaxations with a learned potential, and not DFT, 2 runs (132 to 149 atoms): 1 to 43 s each on one shared H100.", "rev-vdW-DF2 relaxation of a slab in our DFT code, 8 runs (132 to 149 atoms): 71 to 1,096 s each on 16 vCPUs (AMD EPYC, Intel Xeon).", "rev-vdW-DF2 single point on a slab in our DFT code, with a search for lower electronic states, 4 runs (132 to 149 atoms): 63 to 871 s each on 16 vCPUs (AMD EPYC).", "a search for a fragment's poses with the learned potential PET-MAD (149 atoms): 1,468 s on 16 vCPUs (AMD EPYC).", "r²SCAN+rVV10 single point on a slab in our DFT code, with a search for lower electronic states, 2 runs (132 to 149 atoms): 333 to 512 s each on 16 vCPUs (AMD EPYC).", "optB88-vdW single point on a slab in our DFT code, with a search for lower electronic states, 2 runs (132 to 149 atoms): 113 to 150 s each on 16 vCPUs (AMD EPYC).", "RPBE single point on a slab in our DFT code, with a search for lower electronic states, 2 runs (132 to 149 atoms): 100 to 134 s each on 16 vCPUs (AMD EPYC).", "rev-vdW-DF2 force constants of an adsorbate by finite differences in our DFT code, 3 runs (149 atoms): 1,438 to 1,526 s each on 16 vCPUs (AMD EPYC)."]}